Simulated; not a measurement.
{"formula": "NaSr3TaO6", "space_group": "R-3c", "property": "electronic permittivity and Born charges", "method": {"name": "HSE06 perturbation theory, with the ions held, on the structure from r²SCAN", "program": "dft", "known_error": "In our tests of HSE06 on 19 crystals without moments, the electronic permittivity was typically 2% from the measured one, and at worst 35% too low."}, "notes": ["The indices and the reflectance, at normal incidence, hold well below the gap and above the vibrations, and the polarisability is by Clausius and Mossotti's relation. A single permittivity is a mean over directions, and the single index and the reflectance follow from the mean electronic permittivity. The principal indices are listed lowest first, and the birefringence is their spread.", "Tensors have x along a and y in the plane of a and b, and a Born tensor is that of the atom at its site's listed position, with a row for each direction of the field.", "The structure's stability wasn't tested in HSE06.", "The values leave out spin–orbit coupling.", "The remaining notes are on the crystal's structure and ground state.", "In a wide-gap oxide of Ti, V, Nb, Ta, Mo or W, the gap in r²SCAN is typically 0 to 15% below the measured edge of absorption, by our tests."], "structure": {"cell": {"a": 9.789, "c": 11.582}, "sites": [["Na", "6a", 0, 0, 0.25], ["Sr", "18e", 0.3509, 0, 0.25], ["Ta", "6b", 0, 0, 0], ["O", "36f", 0.0257, 0.1789, 0.4006]], "relaxed_in": "r²SCAN", "starting_structure": "a calculated one from the Materials Project"}, "values": {"electronic_permittivity": 3.46, "refractive_index": 1.86, "principal_refractive_indices": [1.834, 1.873, 1.873], "birefringence": 0.039, "reflectance_below_the_gap": 0.09, "electronic_polarisability_Å3_per_formula_unit": 17.2, "electronic_permittivity_tensor": [[3.51, 0, 0], [0, 3.51, 0], [0, 0, 3.36]], "born_charges_e": [{"site": "Na", "mean": 0.99, "tensor": [[0.83, 0, 0], [0, 0.83, 0], [0, 0, 1.32]]}, {"site": "Sr", "mean": 2.5, "tensor": [[2.45, 0, 0], [0, 2.7, 0.38], [0, 0.36, 2.36]]}, {"site": "Ta", "mean": 6.01, "tensor": [[6.19, 0.05, 0], [-0.05, 6.19, 0], [0, 0, 5.64]]}, {"site": "O", "mean": -2.42, "tensor": [[-2.07, 0.46, -0.39], [0.4, -2.84, 0.88], [-0.38, 0.87, -2.34]]}]}, "ground_state": {"method": "r²SCAN", "program": "dft", "energy_above_hull_meV_per_atom": 0, "magnetic_order": "none"}, "run_times": {"this_property": ["HSE06 single point (22 atoms, 3×3×3 k-mesh): 34 s on 16 vCPUs (Intel Xeon).", "HSE06 DFPT permittivity and Born charges with their ground state (22 atoms, 3×3×3 k-mesh, further k-points of its own for the field's response): 81 s on 32 vCPUs (Intel Xeon).", "Together these used 52 vCPU-minutes."]}}